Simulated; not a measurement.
{"series": "A free film of a compound in the phase monoclinic (P2₁/c) with (001) faces, 8 layers of cations thick, with its lattice free, bare", "what_changes": "the compound", "about": "These values are gathered from the members' own records, and the series may have further members that aren't given here. A pair of members is compared in the methods that have both. The methods disagree on it if two put it in opposite orders, each by more than any stated margin, and it's otherwise too close to tell if one is within that margin. Signs are counted likewise. A percentage is null where the mean size is within the margin. Agreement between methods doesn't show that they're right.", "quantities": [{"quantity": "the mean surface energy of its two faces, in J/m²", "methods_and_checks": ["Single points, in VASP unless another code is named, on r²SCAN+rVV10 structures that the learned potential PET-MAD searched, at 0 K with static nuclei. One-shot HSE06 is HSE06's energy and levels on r²SCAN+rVV10's orbitals, without self-consistency. r²SCAN+rVV10's bare surface energies, as means over Wulff shapes, against 17 measured on oxides, nearly all by calorimetry on powders: 28% off on average (our mark is 25%), and 7 are too large in size; the changes between them are 79% off (mark 50%), and 37 of 49 go the right way. This missed our marks. The measurements disagree too: monoclinic ZrO2 has 3.45 J/m² by its heat of solution (Radha et al., 2009), and 1.93 by that of adsorbing water (Drazin and Castro, 2015). r²SCAN+rVV10's shifts of the outer atoms, against 18 from diffraction on TiO2, Al2O3, MgO and ZnO: 64% off on average (our mark is 40%), and 12 are too large in size; 16 of 18 have the right sign. This missed our marks. A search with twice the effort, from another seed, found a lower form, by over 0.02 J/m², in 0 of 40 bare films that keep their phase. The largest gain was 0.00 J/m², or 0% of their mean surface energy. The records give the forms so found, but a film with no such start may have missed as much."], "members": [{"member": "HfO2", "r²SCAN+rVV10": 1.89, "r²SCAN": 1.633, "PBEsol": 1.568, "LDA": 1.817, "one-shot HSE06": 1.461, "HSE06": 1.456}, {"member": "ZrO2", "r²SCAN+rVV10": 1.675, "r²SCAN": 1.444, "PBEsol": 1.404, "LDA": 1.657, "one-shot HSE06": 1.311, "HSE06": 1.314}, {"member": "Hf0.5Zr0.5O2", "r²SCAN+rVV10": 1.779, "r²SCAN": 1.535, "PBEsol": 1.483, "LDA": 1.733, "one-shot HSE06": 1.382, "HSE06": 1.38}], "agreement": {"margin": 0.02, "all methods": {"on_each_member's_sign": {"agree": 3, "disagree": 0}, "on_each_pair's_order": {"agree": 3, "disagree": 0}}, "r²SCAN against r²SCAN+rVV10": {"on_each_member's_sign": {"agree": 3, "disagree": 0}, "on_each_pair's_order": {"agree": 3, "disagree": 0}, "mean_difference": -0.244, "mean_absolute_difference_as_percent_of_the_mean_size": 13.7, "mean_absolute_difference_in_changes_between_members_as_percent_of_their_mean_size": 12.1}, "PBEsol against r²SCAN+rVV10": {"on_each_member's_sign": {"agree": 3, "disagree": 0}, "on_each_pair's_order": {"agree": 3, "disagree": 0}, "mean_difference": -0.296, "mean_absolute_difference_as_percent_of_the_mean_size": 16.6, "mean_absolute_difference_in_changes_between_members_as_percent_of_their_mean_size": 23.7}, "LDA against r²SCAN+rVV10": {"on_each_member's_sign": {"agree": 3, "disagree": 0}, "on_each_pair's_order": {"agree": 3, "disagree": 0}, "mean_difference": -0.0457, "mean_absolute_difference_as_percent_of_the_mean_size": 2.6, "mean_absolute_difference_in_changes_between_members_as_percent_of_their_mean_size": 25.6}, "one-shot HSE06 against r²SCAN+rVV10": {"on_each_member's_sign": {"agree": 3, "disagree": 0}, "on_each_pair's_order": {"agree": 3, "disagree": 0}, "mean_difference": -0.397, "mean_absolute_difference_as_percent_of_the_mean_size": 22.3, "mean_absolute_difference_in_changes_between_members_as_percent_of_their_mean_size": 30.2}, "HSE06 against r²SCAN+rVV10": {"on_each_member's_sign": {"agree": 3, "disagree": 0}, "on_each_pair's_order": {"agree": 3, "disagree": 0}, "mean_difference": -0.398, "mean_absolute_difference_as_percent_of_the_mean_size": 22.3, "mean_absolute_difference_in_changes_between_members_as_percent_of_their_mean_size": 34.0}}}, {"quantity": "the film's energy over the compound's usual crystal, in meV per cation", "methods_and_checks": ["Single points, in VASP unless another code is named, on r²SCAN+rVV10 structures that the learned potential PET-MAD searched, at 0 K with static nuclei. One-shot HSE06 is HSE06's energy and levels on r²SCAN+rVV10's orbitals, without self-consistency. r²SCAN+rVV10's bare surface energies, as means over Wulff shapes, against 17 measured on oxides, nearly all by calorimetry on powders: 28% off on average (our mark is 25%), and 7 are too large in size; the changes between them are 79% off (mark 50%), and 37 of 49 go the right way. This missed our marks. The measurements disagree too: monoclinic ZrO2 has 3.45 J/m² by its heat of solution (Radha et al., 2009), and 1.93 by that of adsorbing water (Drazin and Castro, 2015). r²SCAN+rVV10's shifts of the outer atoms, against 18 from diffraction on TiO2, Al2O3, MgO and ZnO: 64% off on average (our mark is 40%), and 12 are too large in size; 16 of 18 have the right sign. This missed our marks. A search with twice the effort, from another seed, found a lower form, by over 0.02 J/m², in 0 of 40 bare films that keep their phase. The largest gain was 0.00 J/m², or 0% of their mean surface energy. The records give the forms so found, but a film with no such start may have missed as much."], "members": [{"member": "HfO2", "r²SCAN+rVV10": 388.7, "r²SCAN": 335.8, "PBEsol": 322.6, "LDA": 373.8, "one-shot HSE06": 300.4, "HSE06": 299.4}, {"member": "ZrO2", "r²SCAN+rVV10": 350.9, "r²SCAN": 302.6, "PBEsol": 294.1, "LDA": 347.1, "one-shot HSE06": 274.6, "HSE06": 275.2}, {"member": "Hf0.5Zr0.5O2", "r²SCAN+rVV10": 369.7, "r²SCAN": 318.9, "PBEsol": 307.9, "LDA": 359.9, "one-shot HSE06": 286.9, "HSE06": 286.5}], "agreement": {"margin": 3.0, "all methods": {"on_each_member's_sign": {"agree": 3, "disagree": 0}, "on_each_pair's_order": {"agree": 3, "disagree": 0}}, "r²SCAN against r²SCAN+rVV10": {"on_each_member's_sign": {"agree": 3, "disagree": 0}, "on_each_pair's_order": {"agree": 3, "disagree": 0}, "mean_difference": -50.7, "mean_absolute_difference_as_percent_of_the_mean_size": 13.7, "mean_absolute_difference_in_changes_between_members_as_percent_of_their_mean_size": 12.2}, "PBEsol against r²SCAN+rVV10": {"on_each_member's_sign": {"agree": 3, "disagree": 0}, "on_each_pair's_order": {"agree": 3, "disagree": 0}, "mean_difference": -61.6, "mean_absolute_difference_as_percent_of_the_mean_size": 16.7, "mean_absolute_difference_in_changes_between_members_as_percent_of_their_mean_size": 24.6}, "LDA against r²SCAN+rVV10": {"on_each_member's_sign": {"agree": 3, "disagree": 0}, "on_each_pair's_order": {"agree": 3, "disagree": 0}, "mean_difference": -9.5, "mean_absolute_difference_as_percent_of_the_mean_size": 2.6, "mean_absolute_difference_in_changes_between_members_as_percent_of_their_mean_size": 29.4}, "one-shot HSE06 against r²SCAN+rVV10": {"on_each_member's_sign": {"agree": 3, "disagree": 0}, "on_each_pair's_order": {"agree": 3, "disagree": 0}, "mean_difference": -82.5, "mean_absolute_difference_as_percent_of_the_mean_size": 22.3, "mean_absolute_difference_in_changes_between_members_as_percent_of_their_mean_size": 31.7}, "HSE06 against r²SCAN+rVV10": {"on_each_member's_sign": {"agree": 3, "disagree": 0}, "on_each_pair's_order": {"agree": 3, "disagree": 0}, "mean_difference": -82.7, "mean_absolute_difference_as_percent_of_the_mean_size": 22.4, "mean_absolute_difference_in_changes_between_members_as_percent_of_their_mean_size": 36.0}}}, {"quantity": "the film's gap, in eV", "methods_and_checks": ["Single points, in VASP unless another code is named, on r²SCAN+rVV10 structures that the learned potential PET-MAD searched, at 0 K with static nuclei. One-shot HSE06 is HSE06's energy and levels on r²SCAN+rVV10's orbitals, without self-consistency. The crystals' ionisation energies in HSE06, one-shot or self-consistent, against 9 from photoemission on oxides and GaN: 7% off on average (our mark is 10%), and 3 are too large in size; the changes between them are 71% off (mark 50%), and 24 of 27 go the right way. This missed our marks. A search with twice the effort, from another seed, found a lower form, by over 0.02 J/m², in 0 of 40 bare films that keep their phase. The largest gain was 0.00 J/m², or 0% of their mean surface energy. The records give the forms so found, but a film with no such start may have missed as much. One-shot gaps are wider than self-consistent ones by 10% in TiO2, 32% in CeO2, and within 5% of them in our other compounds that had both."], "members": [{"member": "HfO2", "r²SCAN+rVV10": 4.46, "one-shot HSE06": 5.69, "HSE06": 5.56}, {"member": "ZrO2", "r²SCAN+rVV10": 4.21, "one-shot HSE06": 5.43, "HSE06": 5.31}, {"member": "Hf0.5Zr0.5O2", "r²SCAN+rVV10": 4.06, "one-shot HSE06": 5.29, "HSE06": 5.18}], "agreement": {"margin": 0.05, "all methods": {"on_each_member's_sign": {"agree": 3, "disagree": 0}, "on_each_pair's_order": {"agree": 3, "disagree": 0}}, "one-shot HSE06 against r²SCAN+rVV10": {"on_each_member's_sign": {"agree": 3, "disagree": 0}, "on_each_pair's_order": {"agree": 3, "disagree": 0}, "mean_difference": 1.23, "mean_absolute_difference_as_percent_of_the_mean_size": 28.9, "mean_absolute_difference_in_changes_between_members_as_percent_of_their_mean_size": 2.5}, "HSE06 against r²SCAN+rVV10": {"on_each_member's_sign": {"agree": 3, "disagree": 0}, "on_each_pair's_order": {"agree": 3, "disagree": 0}, "mean_difference": 1.11, "mean_absolute_difference_as_percent_of_the_mean_size": 26.1, "mean_absolute_difference_in_changes_between_members_as_percent_of_their_mean_size": 5.0}}}, {"quantity": "the crystal's ionisation energy through the film's faces, as their mean, in eV", "methods_and_checks": ["Single points, in VASP unless another code is named, on r²SCAN+rVV10 structures that the learned potential PET-MAD searched, at 0 K with static nuclei. One-shot HSE06 is HSE06's energy and levels on r²SCAN+rVV10's orbitals, without self-consistency. The crystals' ionisation energies in HSE06, one-shot or self-consistent, against 9 from photoemission on oxides and GaN: 7% off on average (our mark is 10%), and 3 are too large in size; the changes between them are 71% off (mark 50%), and 24 of 27 go the right way. This missed our marks. A search with twice the effort, from another seed, found a lower form, by over 0.02 J/m², in 0 of 40 bare films that keep their phase. The largest gain was 0.00 J/m², or 0% of their mean surface energy. The records give the forms so found, but a film with no such start may have missed as much. One-shot gaps are wider than self-consistent ones by 10% in TiO2, 32% in CeO2, and within 5% of them in our other compounds that had both."], "members": [{"member": "HfO2", "r²SCAN+rVV10": 7.93, "one-shot HSE06": 8.67, "HSE06": 8.66}, {"member": "ZrO2", "r²SCAN+rVV10": 7.82, "one-shot HSE06": 8.55, "HSE06": 8.54}, {"member": "Hf0.5Zr0.5O2", "r²SCAN+rVV10": 7.86, "one-shot HSE06": 8.59, "HSE06": 8.58}], "agreement": {"margin": 0.05, "all methods": {"on_each_member's_sign": {"agree": 3, "disagree": 0}, "on_each_pair's_order": {"agree": 2, "disagree": 0, "too_close_to_tell": 1}}, "one-shot HSE06 against r²SCAN+rVV10": {"on_each_member's_sign": {"agree": 3, "disagree": 0}, "on_each_pair's_order": {"agree": 2, "disagree": 0, "too_close_to_tell": 1}, "mean_difference": 0.733, "mean_absolute_difference_as_percent_of_the_mean_size": 9.3, "mean_absolute_difference_in_changes_between_members_as_percent_of_their_mean_size": 9.1}, "HSE06 against r²SCAN+rVV10": {"on_each_member's_sign": {"agree": 3, "disagree": 0}, "on_each_pair's_order": {"agree": 2, "disagree": 0, "too_close_to_tell": 1}, "mean_difference": 0.723, "mean_absolute_difference_as_percent_of_the_mean_size": 9.2, "mean_absolute_difference_in_changes_between_members_as_percent_of_their_mean_size": 9.1}}}, {"quantity": "the mean strain of the free lattice, in per cent", "methods_and_checks": ["Single points, in VASP unless another code is named, on r²SCAN+rVV10 structures that the learned potential PET-MAD searched, at 0 K with static nuclei. One-shot HSE06 is HSE06's energy and levels on r²SCAN+rVV10's orbitals, without self-consistency. It hasn't been checked against measurements. A search with twice the effort, from another seed, found a lower form, by over 0.02 J/m², in 0 of 40 bare films that keep their phase. The largest gain was 0.00 J/m², or 0% of their mean surface energy. The records give the forms so found, but a film with no such start may have missed as much."], "members": [{"member": "HfO2", "r²SCAN+rVV10": -0.86}, {"member": "ZrO2", "r²SCAN+rVV10": -1.05}, {"member": "Hf0.5Zr0.5O2", "r²SCAN+rVV10": -0.95}]}]}